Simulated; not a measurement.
{"formula": "ZnInCrSe4", "space_group": "Imma", "property": "band gap and magnetic moments under pressure", "method": {"name": "r²SCAN, from cells of slightly less and more volume with the shape and atoms relaxed, at 0 K", "program": "dft", "known_error": "In our tests of r²SCAN on nine mostly stiff crystals without moments, the gap's dE/d ln V was on average 1.0 eV from the measured one and its dE/dP 7 meV per GPa, though a soft crystal's error per GPa can be many times that, and those tests say nothing of a magnet's slopes."}, "notes": ["The remaining notes are on the crystal's structure and ground state.", "r²SCAN can choose the wrong magnetic order, or give one to a crystal that really has none."], "caution": "Some of these results are doubtful; see the notes after them.", "values": {"gap_slope_with_pressure_meV_per_GPa": 4.6, "gap_slope_with_log_volume_eV": -0.32, "least_direct_gap_slope_with_log_volume_eV": -1.39, "log_moment_slope_with_log_volume": 0.47, "hydrostatic_bulk_modulus_GPa": 69.5}, "structure": {"cell": {"a": 7.636, "b": 7.681, "c": 10.932}, "sites": [["Zn", "4e", 0, 0.25, 0.6231], ["In", "4a", 0, 0, 0], ["Cr", "4c", 0.25, 0.25, 0.25], ["Se", "8h", 0, 0.0223, 0.2505], ["Se", "8i", 0.2474, 0.25, 0.0161]], "relaxed_in": "r²SCAN", "starting_structure": "a calculated one from the Alexandria database"}, "ground_state": {"method": "r²SCAN", "program": "dft", "energy_above_hull_meV_per_atom": 43, "band_gap_eV": 1.06, "magnetic_order": "antiferromagnetic"}, "notes_on_the_results": {"notes": ["With 2% less and more volume (steps of 0.02 in ln V), and the shape and atoms relaxed, in the same magnetic order, the pressure changes by +1.45 and −1.32 GPa, which is a bulk modulus of 69.5 GPa. Each 1% of volume changes a by 0.35%, b by 0.35% and c by 0.31%.", "The r²SCAN gap changes by +6 meV when squeezed and by −7 meV when stretched, so dE/d ln V is −0.32 eV and dE/dP is 4.6 meV per GPa.", "The least direct gap changes by +26 meV when squeezed and by −30 meV when stretched, so its dE/d ln V is −1.39 eV and its dE/dP is 20.0 meV per GPa.", "The integral of the spin density's size, which is 0.53 μB per atom, changes by −0.93% when squeezed and by +0.95% when stretched, so d ln m/d ln V is 0.47.", "A slope of under 1 eV in the volume is within the method's error, so even its sign is unsure.", "The remaining notes are on the crystal's structure and ground state.", "Without a U, the gap in r²SCAN of a compound with moments on an open d shell can be several times too narrow."]}, "run_times": {"this_property": ["r²SCAN relaxation in a fixed cell, 8 runs (28 atoms, 72 k-points, spin-polarised): from 42 s (2 steps) to 55 s (4 steps) on 16 vCPUs (AMD EPYC), summing to 6.3 min.", "r²SCAN single point with band energies, 3 runs (28 atoms, 72 k-points, bands at 36 k-points, spin-polarised): 47 to 52 s each on 16 vCPUs (AMD EPYC), summing to 2.5 min.", "Together these used 2.3 vCPU-hours."]}}